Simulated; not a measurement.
{"formula": "Y4Ni3Pt", "space_group": "Pmm2", "property": "orbital make-up of the electronic states", "method": {"name": "r²SCAN, with Löwdin's projections of the states", "program": "our DFT code", "known_error": "In our tests on 61 crystals, our DFT code and VASP agreed within 0.05 eV on a centre and 1 point on a share nine times in ten, but another choice of orbitals often changes a share by 10 to 60% of itself, and typically moves a centre by 0.1 eV, or by 0.3 for an early metal's d and 0.7 for a metal's p."}, "notes": ["Our DFT code projects the states on free atoms' orbitals, made orthogonal by Löwdin's method, and our own script averages over energy, so counts and shares are approximate.", "A shell's centre is the mean energy of the middle 80% of its filled states, over all its element's atoms, and its marks are the means around their 10% and 90% points. Its count includes its share of the bonds, so a formally empty shell has one too.", "Energies are from the Fermi level, and states are counted down to −12 eV, or −17 for Y 4d. A shell may have gaps between its marks, so its centre is a mean and needn't be a level. Weight in a distant band can pull a mark far out, and the centre too.", "Densities of states are of both spins, and are converged to about 5%, except beside narrow peaks and in dips. Those at the Fermi level are averaged over about 0.1 eV, so beside a steep edge they take in its tail.", "The rest of the states lies in shells that aren't named, such as most elements' outer s, or in no orbital, as between the atoms. Most metals' empty p shells aren't projected on, so their neighbours' counts and shares take in part of that weight.", "The d shell of Y is wide enough to take in part of the neighbours' states, so its weight in the filled states and at the Fermi level can be too high.", "These states are calculated without spin–orbit coupling, which would split Pt 5d."], "values": {"filled_shells": {"Y 4d": {"electrons_per_atom": 2.1, "centre_eV": -2.14, "lower_mark_eV": -4.3, "upper_mark_eV": -0.3}, "Ni 3d": {"electrons_per_atom": 8.9, "centre_eV": -1.73, "lower_mark_eV": -2.7, "upper_mark_eV": -1.0}, "Pt 5d": {"electrons_per_atom": 9.0, "centre_eV": -3.8, "lower_mark_eV": -4.5, "upper_mark_eV": -2.2}}, "states_at_the_fermi_level_per_eV_per_atom": 0.73, "mean_states_per_eV_per_atom_in_ranges_from_the_fermi_level": {"−1.5 to 0 eV": 1.29, "−0.3 to 0 eV": 0.72, "0 to 0.3 eV": 0.69, "0 to 1.5 eV": 0.9}, "shares_at_the_fermi_level_percent": {"Y 4d": 56, "Ni 3d": 18, "Pt 5d": 2, "the rest": 23}, "states_at_the_fermi_level_per_eV_per_atom_of_its_element": {"Y 4d": 0.83, "Ni 3d": 0.36, "Pt 5d": 0.14}}, "structure": {"cell": {"a": 3.825, "b": 4.191, "c": 10.311}, "sites": [["Y", "1a", 0, 0, 0], ["Y", "1b", 0, 0.5, 0.2872], ["Y", "1c", 0.5, 0, 0.5037], ["Y", "1d", 0.5, 0.5, 0.7777], ["Ni", "1a", 0, 0, 0.708], ["Ni", "1b", 0, 0.5, 0.5751], ["Ni", "1c", 0.5, 0, 0.2231], ["Pt", "1d", 0.5, 0.5, 0.0658]], "relaxed_in": "r²SCAN", "starting_structure": "a calculated one from the Alexandria database"}, "ground_state": {"method": "r²SCAN", "program": "our DFT code", "energy_above_hull_meV_per_atom": 5, "magnetic_order": "none"}, "notes_on_the_results": {"notes": ["Within 1.5 eV of the Fermi level the density of states, per eV and atom and averaged over about 0.1 eV, is highest (3.05) at −1.40 eV. It stays above half of that from −2.28 to −1.02 eV, which reaches beyond those 1.5 eV. Within 1.5 eV of the Fermi level it is lowest (0.34) at −0.75 eV."]}, "run_times": {"this_property": ["Our DFT code, r²SCAN single point with density of states (8 atoms, 324 k-points, 1,904-point k-mesh for the density of states): 48 s on 16 vCPUs (AMD EPYC)."]}}